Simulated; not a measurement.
{"formula": "K2Th2S5", "space_group": "Cmce", "property": "refractive index and optical absorption", "method": {"name": "r²SCAN+rVV10 by independent particles, moved to HSE06's gap, without excitons, local fields, phonons or spin–orbit coupling", "program": "dft", "known_error": "In our tests on 54 crystals with direct gaps over 1.2 eV, it missed the refractive index measured below the gap by 3% on average, while Abbe numbers were about a quarter too high, and absorption near the edge was often only half the measured."}, "notes": ["The onsets share the error of HSE06's gap. In our tests on 150 semiconductors to which it gave 1 to 4 eV, HSE06 missed the measured gap by 0.3 eV on average, and was up to about 1 eV too narrow in ionic ones.", "Coordinates of k are in the reciprocal axes of the conventional cell.", "The remaining notes are on the crystal's structure and ground state.", "The gap in r²SCAN+rVV10 is typically 20 to 30% too narrow, by our tests.", "With spin–orbit coupling a gap in r²SCAN+rVV10 is usually too narrow, so it needn't be nearer the real one than the gap without."], "caution": "Some of these results are doubtful; see the notes after them.", "structure": {"cell": {"a": 15.236, "b": 7.846, "c": 7.852}, "sites": [["K", "8d", 0.2062, 0, 0], ["Th", "8f", 0, 0.1643, 0.3357], ["S", "4a", 0, 0, 0], ["S", "16g", 0.1155, 0.1452, 0.6449]], "relaxed_in": "r²SCAN+rVV10", "starting_structure": "a calculated one from the Alexandria database"}, "values": {"refractive_index_at_long_wavelengths": 2.38, "electronic_permittivity": 5.67, "refractive_index_at_589_nm": 2.54, "refractive_index_at_589_nm_by_polarisation": {"along a": 2.33, "along b": 2.65, "along c": 2.65}, "birefringence_at_long_wavelengths": 0.229, "birefringence_at_589_nm": 0.322, "abbe_number": null, "onset_of_direct_absorption_at_1_per_μm_eV": 3.02, "onset_above_band_gap_eV": 1.03, "onset_of_direct_absorption_at_10_per_μm_eV": 3.43, "direct_absorption_at_589_nm_per_μm": 0.81, "efficiency_of_an_ideal_solar_cell_0.5_μm_thick_by_direct_absorption_percent": 11.9}, "ground_state": {"method": "r²SCAN+rVV10", "program": "dft", "energy_above_hull_meV_per_atom": 22, "magnetic_order": "none"}, "notes_on_the_results": {"notes": ["Every transition is moved up by 0.45 eV, which makes the least direct gap 2.00 eV, as in HSE06. That is also its band gap.", "The transition across r²SCAN+rVV10's least direct gap, at the zone-boundary point k = (1, 0, 0), is weak: its Kane energy 2|p|²/m is 0.16 eV, as a mean over polarisations (0.00 along a, 0.25 along b and 0.23 along c). That is summed over the 2 transitions within about 0.03 eV of the lowest. The first transition at that point whose mean Kane energy is 1 eV or more lies 1.55 eV higher.", "Direct absorption that is under 1 per μm, but can still matter in a thick piece, begins at the least direct gap of 2.00 eV.", "Some polarisation reaches 1 per μm at 2.06 eV, but from 2.37 to 3.00 eV none does, and only at 3.04 eV do they all. By axis, it is first reached at 3.04 eV along a, 2.06 eV along b and 2.07 eV along c. In between, the strongest absorption falls back to 0.91 per μm, at 2.65 eV.", "Up to 9 eV, the mean ε₂, smoothed by 0.1 eV, has peaks of 7.6 at 5.0 eV, 6.8 at 6.5 eV and 8.9 at 7.7 eV.", "Light of 589 nm lies above the direct gap, so the index there is the real part of a complex one, which we haven't tested and which can change fast with the wavelength. The mean index rises by 0.1041 from 656 to 486 nm, for an Abbe number of 14.8, which doesn't count, since the crystal absorbs at or near those wavelengths.", "Sunlight (AM1.5G) offers 14.6 mA/cm² above the band gap of 2.00 eV, of which a film 500 nm thick on a mirror, with no reflection at its front, absorbs 7.7. With only the radiative loss of a perfect absorber with that gap, a film's efficiency would be 11.9%.", "Spin–orbit coupling, which is left out, narrows the least direct gap by 0.14 eV, and may move the onsets by as much.", "A weaker band lies below the main absorption, and the onset at 1 per μm may be either's."]}, "run_times": {"this_property": ["HSE06 single point with band energies (18 atoms, 3×3×3 k-mesh, bands at 5 k-points): 45 s on 16 vCPUs (Intel Xeon).", "r²SCAN+rVV10 single point with independent-particle optics, 2 runs (18 atoms, 36 k-points): 71 s (1 k-point for the optics, 80 empty bands) and 9.4 min (133 empty bands, k·p interpolation between the k-points) on 4 vCPUs (Intel Xeon).", "Together these used 54 vCPU-minutes."]}}